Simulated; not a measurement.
{"reaction": "[SiF₄(H₂O)₂] + F⁻ ⇌ [SiF₅(H₂O)]⁻ + H₂O", "what": "Binding of F⁻, to give Si(IV) with 5 × fluoride, at a net charge of −1", "ligand": {"name": "fluoride", "as_a_neutral_molecule": "HF", "SMILES_without_its_movable_protons,_and_with_its_donors_numbered": "[F-:1]"}, "about": "An equilibrium in water at 25 °C and infinite dilution, of the sort that decides what wet etches, cleans and polishes dissolve and keep in solution. A complex here has one central atom, and is given in its lowest form found, with whatever number of bound waters that has. Ions and ligands are crossed to fill series, so many of these species would really precipitate, polymerise or react further, or form too slowly to be seen, and none of that is considered.", "series": ["Binding of F⁻, to give M(IV) with 5 × fluoride, at a net charge of −1", "Binding of L, with a charge of −1, to give Si(IV) with 5 × L, at a net charge of −1", "Binding of F⁻, to give Si(IV) with n × fluoride, at a net charge of +4 − n"], "method": {"solvent": "There are two models of the water, both inside a continuum. The fuller one gives each solute 12 explicit outer waters, beyond any that are bound to its centre. The other has no outer waters. The continuum has no hydrogen bonds, and hydrates small or highly charged ions too weakly, so without outer waters a reaction that neutralises charge is often too favourable by many powers of ten.", "structures": "The learned potential OrbMol-v2, with a cheap continuum and corrections from DFT, searched the number of bound waters, the donors, the protons' places, the shape and the conformation. The lowest forms were then relaxed in B3LYP-D4 by PySCF, in C-PCM water with SMD's radii, with def2-SVP on H to F, def2-TZVP on heavier atoms (less the main groups' f functions), and diffuse functions on N, chalcogens and halogens. They were ranked by their free energy in ωB97M-V, the main method, less 8 kJ/mol for each bound water, which is our estimate of its gain from outer waters. The lowest was given outer waters, as were any close second and any likely form with one or two more bound waters, which may last only among outer ones. The lowest of those was then taken, by that method and the potential's vibrations, or by DFT's own where those were in doubt. It's used in every method. The model with no outer waters uses the form from which that cluster was begun, which needn't be its own lowest. Except under its clusters, a species is described below as it is with no outer waters.", "outer_waters": "The learned potential searched about 250 arrangements of the outer waters on that form, and B3LYP-D4 relaxed the whole of the likeliest cluster in which the solute keeps its protons and ligands. Its vibrations are from one-sided differences of DFT's forces, less the potential's estimate of their anharmonic error. A solute X has the chemical potential of X(H₂O)₁₂, less that of (H₂O)₁₂ at a twelfth of the liquid's concentration. One minimum so stands for the liquid's many arrangements. Bound waters may come off as it relaxes, which leaves more than 12 outer ones, and those further ones are subtracted at water's own chemical potential. The solute's conformation isn't searched again among the waters, so it may keep an inner hydrogen bond that they would really open. A free ligand, or an ion with only water's ligands, usually has the mean of two or three independent searches. Any CCSD(T) value with outer waters is ωB97M-V's, plus what CCSD(T) changes in the reaction without them, in which each proton is for this counted as H₃O⁺ less H₂O. There is none if a species has another form among the waters.", "free_energies": "All methods share the terms for nuclear motion: a rigid rotor with B3LYP-D4's unscaled harmonic vibrations, from differences of its forces, with Grimme's free-rotor entropy for modes under about 100 cm⁻¹. Small imaginary wavenumbers, which waters' nearly free turns often give, count as real. The terms include the spin's multiplicity and the symmetry number, which for a complex and its clusters is that of its donors on the nearest ideal polyhedron, halved if it's chiral and its ligand isn't. A linear complex has the whole molecule's, if that is larger. Other forms, conformers and orbital degeneracy aren't counted. Solutes are at 1 mol/L, and water is the pure liquid.", "energies": "Final energies are single points by PySCF, in the def2-TZVPD basis with density fitting, in SMD's continuum of water at 25 °C, with SMD18's radii for Br and I and at least 2 Å for each metal. Elements past Kr have def2's scalar-relativistic core potentials, and there is no other relativity, no spin–orbit coupling and no counterpoise correction. The second continuum is C-PCM, with 1.2 times the van der Waals radii (1.32 Å for H, and at least 2.4 Å for metals) and no surface tensions. The values in a vacuum are on the same structures. There most ions with two or more negative charges don't bind their last electrons, which only the basis holds in. CCSD(T) is a composite estimate of its basis limit in a vacuum, with ωB97M-V's solvation energy added: Hartree–Fock in quadruple zeta, MP2's correlation extrapolated from triple and quadruple zeta (both by PySCF), and Psi4's DLPNO-CCSD(T) less its local MP2 in triple zeta, with its normal cut-offs, but for a tight one on pairs and looser ones on triples. The bases are jun-cc-pV(n+d)Z for H, B to F and Al to Cl, cc-pwCVnZ for the d block, and aug-cc-pwCVnZ less its highest diffuse shell for the heavier p block, with core potentials from Cu on. The d block's outer cores and the heavier p block's d shells are correlated, and other cores are frozen. On 14 small reactions of ours, the local approximation was 0.014 eV (0.6% of their mean size) from canonical CCSD(T) on average, and at most 0.04 eV (3%), and bound every complex a little too weakly.", "water": "With outer waters, a water molecule's chemical potential is the step from (H₂O)₁₂ to (H₂O)₁₃, by the means of about 16 searches of each. Without them, it's that of one molecule in the continuum, at 55.34 mol/L.", "properties": "Charges, spins and Wiberg's bond orders are of ωB97M-V's orbitals in SMD, in intrinsic atomic orbitals that are built on the free atoms' Hartree–Fock orbitals. The frontier levels are that calculation's too, where the lowest empty one is often a diffuse state, and the dipole is about the centre of mass.", "tests": "Of 464 species that were searched again with twice the starts, 13 came out over 14 kJ/mol lower with outer waters, which is 2.5 powers of ten in a constant, and 13 as much higher. The largest fall was 25 kJ/mol. Of 925 searches of outer waters on ions that had several, 1 ended over 25 kJ/mol above their middle one, or the lower of two. Such a stray is left out, but wouldn't be noticed in a complex with a ligand, which nearly always has only one. In 189 reactions with no outer waters, ωB97M-V/def2-QZVPPD was 2.9 kJ/mol from the main method on average (4.2% of their free energies' mean size). In 189 reactions with no outer waters, ωB97M-V by Psi4 was 0.9 kJ/mol from the main method on average (1.3% of their free energies' mean size).", "runs": "The runs below include those on rival forms, whose warnings needn't apply to the forms that are used."}, "results": [{"model": "with 12 outer waters", "equation": "[SiF₄(H₂O)₂] + F⁻ ⇌ [SiF₅(H₂O)]⁻ + H₂O", "known_error": "Against 553 binding constants that were measured, or follow from measured constants, ωB97M-V's values with 12 outer waters were 2.5 powers of ten off on average (50% of their mean size), with a mean error of +1.8. The other methods' average misses were: PBE0-D3(BJ) 3.3, r²SCAN-D4 2.9, CCSD(T) 2.5 (on 131). Between like-charged cases that differ only in the ion or the ligand, the 2741 changes were off by 67% of their measured mean size, and 92% of the 1754 of a power of ten or more had the right sign. Within one oxidation state, the 2708 changes were off by 67% of their measured mean size, and 92% of the 1736 of a power of ten or more had the right sign. The check of ωB97M-V, whose marks were 2 powers of ten, 50% and 85%, was missed. For the 270 with a ligand that we class, like this one, as binding by one donor, the mean error was +0.3, with a standard deviation of 1.9. For the 16 with this case's charges, the mean error was −0.1, with a standard deviation of 2.0. For the 44 with this ligand, the mean error was +0.1, with a standard deviation of 1.5. Too few have this ion to give an error for those.", "scatter": "Independent searches of one solute's outer waters scatter by about 6 kJ/mol, which here is a standard deviation of about 1.5 in the value.", "log₁₀ K of binding": {"ωB97M-V": 5.9, "PBE0-D3(BJ)": 4.3, "r²SCAN-D4": 4.6, "CCSD(T)": 7.3}, "agreement": "The 4 methods agree in sign, and span 3.0, or 51% of ωB97M-V's value. They share the structures and the model of the water, whose errors aren't in that spread."}, {"model": "with no outer waters", "equation": "[SiF₄(H₂O)₂] + F⁻ ⇌ [SiF₅(H₂O)]⁻ + H₂O", "known_error": "Against 553 binding constants that were measured, or follow from measured constants, ωB97M-V's values with no outer waters were 9.3 powers of ten off on average (185% of their mean size), with a mean error of +9.3. The other methods' average misses were: PBE0-D3(BJ) 10.0, r²SCAN-D4 10.1, LC-ωPBE-D3(BJ) 10.4, CCSD(T) 9.1 (on 188). Between like-charged cases that differ only in the ion or the ligand, the 2741 changes were off by 121% of their measured mean size, and 93% of the 1754 of a power of ten or more had the right sign. Within one oxidation state, the 2708 changes were off by 120% of their measured mean size, and 93% of the 1736 of a power of ten or more had the right sign. The check of ωB97M-V, whose marks were 2 powers of ten, 50% and 85%, was missed. For the 270 with a ligand that we class, like this one, as binding by one donor, the mean error was +6.9, with a standard deviation of 5.1. For the 16 with this case's charges, the mean error was +8.7, with a standard deviation of 4.2. For the 44 with this ligand, the mean error was +14.4, with a standard deviation of 3.7. Too few have this ion to give an error for those.", "log₁₀ K of binding": {"ωB97M-V": 21.8, "PBE0-D3(BJ)": 21.7, "r²SCAN-D4": 22.5, "LC-ωPBE-D3(BJ)": 20.9, "CCSD(T)": 23.1}, "agreement": "The 5 methods agree in sign, and span 2.2, or 10% of ωB97M-V's value. They share the structures and the model of the water, whose errors aren't in that spread.", "in_another_continuum": {"ωB97M-V in C-PCM": 22.6}}], "free_energy's_parts_kJ_per_mol": {"ωB97M-V energy in a vacuum": -285.6, "ωB97M-V SMD solvation": 165.7, "B3LYP-D4 nuclear motion, with spin and symmetry": -4.6, "total with no outer waters": -124.5, "ωB97M-V change to the model with outer waters": 90.6, "total with 12 outer waters": -33.8}, "species": [{"species": "[SiF₄(H₂O)₂]", "spin": "singlet", "coordination_number": 6, "shape": "octahedral", "opposite_each_other": ["F and F", "F and H₂O", "F and H₂O"], "bonds_to_the_centre": [{"donor": "F", "B3LYP-D4_lengths_Å": [1.65, 1.654, 1.657, 1.658], "ωB97M-V_bond_orders": [0.56, 0.56, 0.54, 0.54]}, {"donor": "H₂O", "B3LYP-D4_lengths_Å": [1.927, 1.939], "ωB97M-V_bond_orders": [0.37, 0.36]}], "ωB97M-V_charges_e": {"Si": 2.03, "F, on average": -0.63, "H₂O, on average": 0.24}, "most_positive_proton": {"on": "O", "ωB97M-V_charge_e": 0.455, "B3LYP-D4_bond_length_Å": 0.974}, "ωB97M-V_levels_eV": {"highest filled": -12.655, "lowest empty": 0.641}, "ωB97M-V_dipole_D": 11.39, "ωB97M-V_SMD_solvation_energy_kJ_per_mol": -133.5, "CCSD_T1_diagnostic": 0.0106, "B3LYP-D4_zero_point_energy_kJ_per_mol": 165.5, "symmetry_number": 2, "searched": {"relaxations by the learned potential": 352, "constitutions ranked by DFT": 8, "forms that DFT began to relax": 10}, "other_forms": [{"form": "[SiF₄(H₂O)]", "spin": "singlet", "shape": "trigonal bipyramidal", "donors": {"F": 4, "H₂O": 1}, "free_energy_above_it_with_no_outer_waters_kJ_per_mol": {"ωB97M-V": 9.5, "PBE0-D3(BJ)": 4.9, "r²SCAN-D4": 9.9, "LC-ωPBE-D3(BJ)": 8.2}}, {"form": "[SiF₄]", "spin": "singlet", "shape": "tetrahedral", "donors": {"F": 4}, "free_energy_above_it_with_no_outer_waters_kJ_per_mol": {"ωB97M-V": 11.1, "PBE0-D3(BJ)": 3.9, "r²SCAN-D4": 12.7, "LC-ωPBE-D3(BJ)": 9.2}}], "its_clusters_with_outer_waters": [{"hydrogen_bonds_given_to_the_outer_waters": 4, "hydrogen_bonds_taken_from_them": 4, "ωB97M-V_charge_on_them_e": 0.32, "B3LYP-D4_bonds_to_the_centre_Å": {"F": [1.67, 1.672, 1.695, 1.699], "H₂O": [1.833, 1.844]}, "ωB97M-V_chemical_potential_less_that_with_no_outer_waters_kJ_per_mol": -27.8}]}, {"species": "F⁻", "spin": "singlet", "ωB97M-V_most_negative_donor's_charge_e": -1.0, "ωB97M-V_levels_eV": {"highest filled": -10.196, "lowest empty": 3.901}, "ωB97M-V_dipole_D": 0.0, "ωB97M-V_SMD_solvation_energy_kJ_per_mol": -358.7, "CCSD_T1_diagnostic": 0.0207, "B3LYP-D4_zero_point_energy_kJ_per_mol": 0.0, "symmetry_number": 1, "its_clusters_with_outer_waters": [{"hydrogen_bonds_given_to_the_outer_waters": 0, "hydrogen_bonds_taken_from_them": 5, "ωB97M-V_charge_on_them_e": -0.36, "ωB97M-V_chemical_potential_less_that_with_no_outer_waters_kJ_per_mol": -73.5}, {"hydrogen_bonds_given_to_the_outer_waters": 0, "hydrogen_bonds_taken_from_them": 4, "ωB97M-V_charge_on_them_e": -0.35, "ωB97M-V_chemical_potential_less_that_with_no_outer_waters_kJ_per_mol": -68.4}, {"hydrogen_bonds_given_to_the_outer_waters": 0, "hydrogen_bonds_taken_from_them": 4, "ωB97M-V_charge_on_them_e": -0.33, "ωB97M-V_chemical_potential_less_that_with_no_outer_waters_kJ_per_mol": -70.5}]}, {"species": "[SiF₅(H₂O)]⁻", "spin": "singlet", "coordination_number": 6, "shape": "octahedral", "opposite_each_other": ["F and F", "F and F", "F and H₂O"], "bonds_to_the_centre": [{"donor": "F", "B3LYP-D4_lengths_Å": [1.667, 1.683, 1.684, 1.684, 1.688], "ωB97M-V_bond_orders": [0.54, 0.52, 0.52, 0.52, 0.52]}, {"donor": "H₂O", "B3LYP-D4_lengths_Å": [2.01], "ωB97M-V_bond_orders": [0.32]}], "ωB97M-V_charges_e": {"Si": 2.03, "F, on average": -0.65, "H₂O": 0.2}, "most_positive_proton": {"on": "O", "ωB97M-V_charge_e": 0.442, "B3LYP-D4_bond_length_Å": 0.973}, "ωB97M-V_levels_eV": {"highest filled": -11.867, "lowest empty": 0.848}, "ωB97M-V_dipole_D": 7.63, "ωB97M-V_SMD_solvation_energy_kJ_per_mol": -295.7, "CCSD_T1_diagnostic": 0.0112, "B3LYP-D4_zero_point_energy_kJ_per_mol": 102.2, "symmetry_number": 4, "searched": {"relaxations by the learned potential": 352, "constitutions ranked by DFT": 5, "forms that DFT began to relax": 6}, "other_forms": [{"form": "[SiF₅]⁻", "spin": "singlet", "shape": "trigonal bipyramidal", "donors": {"F": 5}, "free_energy_above_it_with_no_outer_waters_kJ_per_mol": {"ωB97M-V": -6.5, "PBE0-D3(BJ)": -12.4, "r²SCAN-D4": -5.9, "LC-ωPBE-D3(BJ)": -9.9}}], "B3LYP-D4_harmonic_wavenumbers_cm⁻¹": "73 215 220 231 259 322 341 409 428 429 439 479 571 622 696 709 742 785 1578 3734 3804", "B3LYP-D4_atoms_Å": "Si 0.000 0.000 0.000; F -0.705 -0.249 -1.509; F 0.961 -1.362 -0.047; F -1.292 -0.808 0.726; F 1.165 0.982 -0.717; F 0.516 0.511 1.518; O -1.152 1.647 0.053; H -1.458 1.890 0.943; H -1.948 1.590 -0.503", "forms_compared_with_outer_waters": {"about": "Each is from its own search, and as DFT left it. Their free energies are by ωB97M-V and the learned potential's vibrations, and are unsure by about 10 kJ/mol. ", "forms": [{"form": "[SiF₅(H₂O)]⁻", "spin": "singlet", "shape": "octahedral", "donors": {"F": 5, "H₂O": 1}, "free_energy_kJ_per_mol": 0}, {"form": "[SiF₅]⁻", "spin": "singlet", "shape": "trigonal bipyramidal", "donors": {"F": 5}, "free_energy_kJ_per_mol": 53}]}, "its_clusters_with_outer_waters": [{"hydrogen_bonds_given_to_the_outer_waters": 2, "hydrogen_bonds_taken_from_them": 5, "ωB97M-V_charge_on_them_e": 0.02, "B3LYP-D4_bonds_to_the_centre_Å": {"F": [1.695, 1.696, 1.703, 1.703, 1.704], "H₂O": [1.828]}, "ωB97M-V_chemical_potential_less_that_with_no_outer_waters_kJ_per_mol": -17.0}], "the_first_cluster's_B3LYP-D4_atoms_Å": "Si 0.000 0.000 0.000; F -0.172 -0.421 -1.641; F 1.583 -0.606 0.024; F -0.608 -1.525 0.455; F 0.544 1.538 -0.489; F 0.109 0.486 1.621; O -1.724 0.607 -0.003; H -1.941 1.563 0.284; H -2.315 0.353 -0.785; O -0.418 -2.777 -2.905; H -0.277 -1.885 -2.518; H -1.215 -3.077 -2.421; O -4.130 1.977 -5.128; H -4.434 2.116 -4.200; H -3.877 2.858 -5.444; O -0.481 2.494 -2.914; H -0.090 2.099 -2.110; H -0.922 1.748 -3.381; O -1.965 0.532 -4.202; H -1.687 -0.254 -4.731; H -2.683 0.993 -4.695; O -2.600 3.908 -1.844; H -3.379 3.346 -2.045; H -1.840 3.434 -2.265; O -2.578 -2.729 -1.083; H -3.143 -3.355 -0.607; H -1.940 -2.388 -0.421; O -3.266 -0.167 -1.944; H -3.209 -1.130 -1.752; H -2.763 -0.013 -2.788; O -2.313 3.005 0.717; H -1.494 3.296 1.178; H -2.349 3.469 -0.159; O -1.103 -1.798 -5.392; H -0.879 -2.251 -4.541; H -1.826 -2.320 -5.772; O 0.015 3.199 2.229; H 0.777 3.665 1.853; H 0.174 2.255 2.025; O -4.719 2.127 -2.422; H -4.394 1.245 -2.131; H -5.610 2.221 -2.052; O 1.932 -3.152 -1.181; H 1.165 -3.191 -1.785; H 1.839 -2.283 -0.744"}], "run_times": ["a search by a learned potential (OrbMol-v2, with a cheap continuum), with single points by B3LYP-D4 in C-PCM water in PySCF, 3 runs (3 to 11 atoms): 18 to 69 s each on 8 vCPUs (AMD EPYC).", "relaxation of the likeliest forms by B3LYP-D4 in C-PCM water, in PySCF, 5 runs (3 to 11 atoms): 17 to 207 s each on 4 vCPUs (AMD EPYC).", "a search by a learned potential (OrbMol-v2, with a cheap continuum), with single points and forces by B3LYP-D4 in C-PCM water in PySCF, 2 runs (9 to 11 atoms): 65 to 85 s each on 8 vCPUs (AMD EPYC).", "vibrations by B3LYP-D4 in C-PCM water, in PySCF, 6 runs (3 to 11 atoms): 5 to 184 s each on 4 vCPUs (AMD EPYC).", "def2-TZVPD single points in PySCF, in four functionals in SMD water, and in ωB97M-V also in C-PCM and a vacuum, 11 runs (1 to 11 atoms): 8 to 190 s each on 4 vCPUs (AMD EPYC).", "a search of outer waters by a learned potential (OrbMol-v2, with a cheap continuum), 6 runs (37 to 47 atoms): 409 to 967 s each on 32 vCPUs (AMD EPYC, Intel Xeon).", "relaxation with outer waters by B3LYP-D4 in C-PCM water, in PySCF, 6 runs (37 to 47 atoms): 219 to 811 s each on 16 vCPUs (AMD EPYC, Intel Xeon).", "vibrations with outer waters by B3LYP-D4 in C-PCM water, in PySCF, 6 runs (37 to 47 atoms): 590 to 2,084 s each on 32 vCPUs (AMD EPYC, Intel Xeon).", "def2-TZVPD single points in PySCF, in three functionals in SMD water, 3 runs (42 to 47 atoms): 697 to 879 s each on 16 vCPUs (AMD EPYC).", "single point by B3LYP-D4 in C-PCM water, in PySCF (1 atoms): 10 s on 4 vCPUs (AMD EPYC).", "def2-TZVPD single points in PySCF, in three functionals in SMD water, 3 runs (37 atoms): 510 to 528 s each on 8 vCPUs (AMD EPYC)."]}